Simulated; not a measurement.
{"formula": "V2NiRh", "space_group": "P4/mmm", "property": "optical response and colour of a metal", "method": {"name": "r²SCAN", "program": "dft", "known_error": "In our tests on 21 metals, its reflectance near 633 nm missed the measured one by 4 percentage points in the median, but by 19 to 28 in copper, TiN and AuAl₂, and in an earlier test by 38 in VN."}, "notes": ["The spectrum is that of independent particles, without local fields or spin–orbit coupling. The free electrons' damping isn't calculated, but taken as 0.1 eV. The transitions between bands are smeared by 0.1 eV, and their lifetimes, which would smooth peaks and dips, are left out.", "A reflectance is a flat surface's at normal incidence, and the colour is that of its mirror reflection in daylight. They and ε are means over polarisations. The film is free-standing and has that mean ε, and the sunlight is AM1.5G. The sphere is far smaller than the wavelength, and a value for a range is a mean over photon energy.", "The lowest plasmon is taken as the first energy at which ε₁ rises through zero with an ε₂ under 2, or under 5 if that zero is sharp. The strongest peak of energy loss can lie far higher. Over 8 eV ε₁ often grazes zero, so the plasmon can be many eV wide, and another zero could have counted. Its energy hasn't been tested against measurement."], "values": {"unscreened_plasma_energy_of_free_electrons_eV": 6.02, "least_unscreened_plasma_energy_over_polarisations_eV": 5.89, "polarisation_of_plasmon_and_onset": "none, as they are those of the mean ε", "lowest_plasmon_eV": 11.99, "interband_onset_eV": null, "reflectance_percent": {"450 nm": 61, "550 nm": 65, "633 nm": 67, "650 nm": 67}, "permittivity_at_633_nm": {"ε1": -8.5, "ε2": 38}, "interband_ε2": {"0.5 eV": 53, "0.75 eV": 37, "1 eV": 34, "1.25 eV": 41, "1.5 eV": 49, "2 eV": 36, "3 eV": 22, "5 eV": 8.5}, "plasmonic_quality_−ε1/ε2_at_633_nm": 0.22, "colour_CIELAB": {"L*": 85, "a*": 0, "b*": 3, "C*": 3}, "sunlight_absorbed_by_an_opaque_piece_percent": 33, "daylight_through_a_10_nm_film_percent": 13, "width_of_hyperbolic_range_eV": 0.0, "absorption_of_a_small_sphere_in_water_um2_per_um3": {"400 to 700 nm": 9.3, "700 to 1350 nm": 3.3}, "mean_interband_ε2_from_800_to_2500_nm": 40}, "structure": {"cell": {"a": 3.676, "c": 3.699}, "sites": [["V", "2e", 0, 0.5, 0.5], ["Ni", "1a", 0, 0, 0], ["Rh", "1c", 0.5, 0.5, 0]], "relaxed_in": "r²SCAN", "starting_structure": "a calculated one from the Alexandria database"}, "ground_state": {"method": "r²SCAN", "program": "dft", "energy_above_hull_meV_per_atom": 36, "magnetic_order": "none"}, "notes_on_the_results": {"notes": ["The free electrons' plasma energy is 6.02 eV (5.9 across c and 6.3 along c). The mean ε₁ first rises through zero at 1.05 eV, but with an ε₂ of 38 that is too damped to count as a plasmon. The lowest zero that is sharp, or has little loss, is the plasmon at 11.99 eV.", "Up to 8 eV, the mean ε₂ of the transitions between bands has a local peak of 50 at 1.5 eV. It is already over 1 at 0.3 eV, the lowest energy that is looked at, so no onset is given. A clear window, in which it stays under 1 just above the plasmon, is looked for only where the plasmon lies under 5 eV.", "At 633 nm, depending on the polarisation, it reflects 68% across c and 65% along c, a contrast of 3 points.", "The absorption of a small sphere of it in water has no strong, clear peak between 0.5 and 5 eV, but rises to 52 μm² per μm³ by 5 eV. The sphere's plasmon needs ε₁ near −3.5 and a small ε₂.", "From 2.56 eV to 3.45 eV, ε₁ is negative for one polarisation and positive for another, and that is the widest of several such stretches. But to count as hyperbolic it has to be larger in size than ε₂ in both, and no such range is 0.05 eV wide. Within that stretch it comes nearest at 2.88 eV, where ε is −10 + 24i across c and 3.9 + 22i along c."]}, "run_times": {"this_property": ["r²SCAN single point with independent-particle optics (4 atoms, 1,134 k-points, 567-point k-mesh for the optics, 69 bands, k·p interpolation between the k-points): 32 s on 4 vCPUs (AMD EPYC)."]}}